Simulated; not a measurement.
{"formula": "CdBeSe2", "space_group": "Pmn2_1", "property": "Raman spectrum", "method": {"name": "harmonic modes at Γ, from force constants, Born charges and Raman tensors by perturbation theory in r²SCAN, with Placzek's formula for a powder's areas at 532 nm and 300 K, off resonance", "program": "The DFT code, with our own scripts for the modes, their symmetries and their areas", "known_error": "In our tests on 40 insulators, half of 110 measured Raman lines were met within 1.4%, and nine in ten within 7%; the line of largest area was the one that is measured strongest in 8 of 10 crystals (whose spectra we took from memory), and no efficiency was set against a measured one."}, "notes": ["Strongest means of largest area. Widths aren't calculated, and a narrow line may stand taller.", "Only a few kinds of bond are examined in naming a mode's motion, so it may also stretch others.", "Stability away from Γ wasn't calculated.", "The remaining notes are on the crystal's structure and ground state.", "The gap in r²SCAN is typically 20 to 30% too narrow, by our tests."], "caution": "Some of these results are doubtful; see the notes after them.", "structure": {"cell": {"a": 3.918, "b": 8.101, "c": 5.614}, "sites": [["Cd", "2a", 0, 0.1479, 0], ["Be", "2a", 0, 0.6087, 0.001], ["Se", "2a", 0, 0.4086, 0.2799], ["Se", "2a", 0, 0.8492, 0.1897]], "relaxed_in": "r²SCAN", "starting_structure": "a calculated one from the Alexandria database"}, "values": {"lines_allowed_by_symmetry": 21, "strongest_line_cm-1": 166, "strongest_line_percent_of_area": 45, "strongest_line_efficiency_1e-9_per_cm_per_sr": 740, "total_efficiency_1e-9_per_cm_per_sr": 1600, "lines": [{"frequency_cm-1": 40, "symmetry": "A2", "area_percent_of_strongest": null, "kinetic_energy_and_motion": "Cd 69%, Se 31%"}, {"frequency_cm-1": 61, "symmetry": "A1", "area_percent_of_strongest": 14, "kinetic_energy_and_motion": "Cd 67%, Se 31%"}, {"frequency_cm-1": 68, "symmetry": "B1", "area_percent_of_strongest": 24, "kinetic_energy_and_motion": "Se 67%, Cd 27%"}, {"frequency_cm-1": 85, "symmetry": "B2", "area_percent_of_strongest": 8, "kinetic_energy_and_motion": "Cd 64%, Se 34%"}, {"frequency_cm-1": 117, "symmetry": "A1", "area_percent_of_strongest": 15, "kinetic_energy_and_motion": "Se 60%, Cd 34%"}, {"frequency_cm-1": 121, "symmetry": "A2", "area_percent_of_strongest": "<1", "kinetic_energy_and_motion": "Se 90%"}, {"frequency_cm-1": 140, "symmetry": "B2", "area_percent_of_strongest": 1, "kinetic_energy_and_motion": "Cd 51%, Se 47%"}, {"frequency_cm-1": 166, "symmetry": "A1", "area_percent_of_strongest": 100, "kinetic_energy_and_motion": "Se 94%"}, {"frequency_cm-1": 170, "symmetry": "B1", "area_percent_of_strongest": 3, "kinetic_energy_and_motion": "Se 67%, Cd 33%"}, {"frequency_cm-1": 178, "symmetry": "A2", "area_percent_of_strongest": "<1", "kinetic_energy_and_motion": "Se 71%, Cd 29%"}, {"frequency_cm-1": 185, "symmetry": "B2", "area_percent_of_strongest": "<1", "kinetic_energy_and_motion": "Se 88%"}, {"frequency_cm-1": 188, "symmetry": "A1", "area_percent_of_strongest": 3, "kinetic_energy_and_motion": "Se 67%, Cd 32%"}, {"frequency_cm-1": 199, "symmetry": "A1", "area_percent_of_strongest": 8, "kinetic_energy_and_motion": "Se 76%, Cd 24%"}, {"frequency_cm-1": 201, "symmetry": "B2", "area_percent_of_strongest": 3, "kinetic_energy_and_motion": "Se 84%, Cd 16%"}, {"frequency_cm-1": 207, "symmetry": "B2", "area_percent_of_strongest": 3, "kinetic_energy_and_motion": "Se 83%, Cd 16%"}, {"frequency_cm-1": 336, "symmetry": "A2", "area_percent_of_strongest": 3, "kinetic_energy_and_motion": "Be 92%; stretches Be–Se"}, {"frequency_cm-1": 386, "symmetry": "B1", "area_percent_of_strongest": 10, "kinetic_energy_and_motion": "Be 91%; stretches Be–Se"}, {"frequency_cm-1": 433, "symmetry": "A1", "area_percent_of_strongest": 6, "kinetic_energy_and_motion": "Be 91%; stretches Be–Se"}, {"frequency_cm-1": 473, "symmetry": "B2", "area_percent_of_strongest": 4, "kinetic_energy_and_motion": "Be 94%; stretches Be–Se"}, {"frequency_cm-1": 490, "symmetry": "A1", "area_percent_of_strongest": 3, "kinetic_energy_and_motion": "Be 94%; stretches Be–Se"}, {"frequency_cm-1": 513, "symmetry": "B2", "area_percent_of_strongest": 9, "kinetic_energy_and_motion": "Be 98%; stretches Be–Se"}], "optical_modes_by_where_symmetry_allows_them": {"Raman": "4A2", "Raman and infrared": "7A1 + 3B1 + 7B2"}, "mean_electronic_permittivity": 6.15}, "ground_state": {"method": "r²SCAN", "program": "dft", "energy_above_hull_meV_per_atom": 57, "magnetic_order": "none"}, "notes_on_the_results": {"notes": ["Its lines under 50 cm⁻¹ aren't counted among the strongest, in the shares or in the efficiencies. They lie close to the laser's own line, and their areas go nearly as the inverse square of an unsure frequency. As calculated, and in percent of the strongest line above 50 cm⁻¹, the area is 4 at 40 cm⁻¹.", "In the vibration at 166 cm⁻¹, with the largest move of an atom taken as 0.1 Å, the first-order changes of length include +0.03 to +0.04 Å for Be–Se (2.22 to 2.32 Å long, and changing most at 2.25) and −0.06 to −0.03 Å for Cd–Se (2.62 to 2.64 Å long, and changing most at 2.62).", "For the three strongest lines above 50 cm⁻¹, the sites with at least 15% of the kinetic energy are: Se2 (69%) and Se1 (25%) in the A1 line at 166 cm⁻¹; Se1 (61%) and Cd (27%) in the B1 line at 68 cm⁻¹; Se1 (60%) and Cd (34%) in the A1 line at 117 cm⁻¹. An element's sites are numbered in the structure's order.", "With a least direct gap of only 1.96 eV in r²SCAN, the Raman strengths are rough, and in our test a gap of 1.2 eV gave ZnO the wrong strongest line. They grow fast as a gap narrows, so any error in the gap shows in them, and a laser of 2.33 eV that is near the real gap, or above it, gives other strengths, by resonance.", "Polar modes are given at their transverse frequencies, with only the Raman area that is scattered within about 15 cm⁻¹ of those. Their longitudinal and oblique waves scatter at other frequencies, up to 519 cm⁻¹, and are left out of the lines, the total and the shares."]}, "run_times": {"this_property": ["r²SCAN DFPT Γ-point phonons, permittivity and Born charges with their ground state (8 atoms, 96 k-points, further k-points of its own for the field's response): 57 s on 16 vCPUs (Intel Xeon).", "r²SCAN DFPT Raman tensors and χ⁽²⁾ with their ground state (8 atoms, 72 k-points, 440-point k-mesh for the density and further k-points of its own for the field's response): 4.9 min on 16 vCPUs (Intel Xeon).", "Together these used 93 vCPU-minutes."]}}